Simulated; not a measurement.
{"formula": "CuV2O6", "space_group": "P-1", "property": "quasiparticle band gap", "method": {"name": "G₀W₀ from r²SCAN, without phonons or spin–orbit coupling", "program": "VASP 6.6.1", "known_error": "In our tests on 16 magnetic insulators of 3d metals, G₀W₀ from r²SCAN missed the measured gap, mostly an optical one, by 0.35 eV on average and by 1.1 at worst, and was usually too narrow."}, "notes": ["VASP gives the quasiparticle levels, in the ground state's magnetic order, and our own scripts extrapolate them in k-points and basis and interpolate them between k-points.", "The remaining notes are on the crystal's structure and ground state.", "r²SCAN can choose the wrong magnetic order, or give one to a crystal that really has none."], "caution": "The crystal's structure or ground state is in some doubt; see the notes after the results.", "values": {"band_gap_eV": null, "numerical_error_eV": 0.31}, "structure": {"cell": {"a": 3.592, "b": 4.904, "c": 6.68, "alpha": 77.59, "beta": 86.51, "gamma": 73.87}, "sites": [["Cu", "1a", 0, 0, 0], ["V", "2i", 0.2122, 0.5481, 0.681], ["O", "2i", 0.0808, 0.8652, 0.752], ["O", "2i", 0.2856, 0.2826, 0.8877], ["O", "2i", 0.2734, 0.4686, 0.3986]], "relaxed_in": "r²SCAN", "starting_structure": "a calculated one from the Materials Project"}, "ground_state": {"method": "r²SCAN", "program": "our DFT code", "energy_above_hull_meV_per_atom": 0, "band_gap_eV": 1.35, "magnetic_order": "ferromagnetic", "kind_of_order_is_decided_in_this_method": false}, "notes_on_the_results": {"notes": ["The gap is roughly 2.6 eV, but its numerical error is too large for it to be given as a value.", "The two spins' conduction bottoms lie roughly 1.0 eV apart, which isn't counted either.", "By their charge within the atoms' spheres, at the nearest k-points that were calculated, the states at the top are 48% O p and 32% Cu d, and those at the bottom 53% Cu d, 23% V d and 14% O p. Those at the other spin's bottom are 74% V d and 10% O p. In these runs r²SCAN's own gap is 1.36 eV. The electrons' permittivity ε∞, in the RPA on r²SCAN's orbitals, is 5.2 on the finest mesh. The quasiparticles' weights Z are 0.70 at the top and 0.67 at the bottom.", "Convergence: meshes of 6 and 12 k-points, with the screening and the empty bands cut off at 100 eV, put the two edge states 3.06 eV apart. Extrapolating the mesh changes that by −0.02 eV, and extrapolating the basis by −0.47 eV. These steps are numerical, and only their sum is G₀W₀'s gap. The basis's effect was found on a coarse mesh, with cutoffs of up to 400 eV, and carried to these states by a fit on their orbitals. The gap's numerical error is about ±0.31 eV, mostly from interpolating between the mesh's k-points.", "The remaining notes are on the crystal's structure and ground state.", "The magnetic order is undecided, since the lowest states are too close to rank with confidence.", "The gap depends on the order: in r²SCAN and on the same k-points, another state, with opposed spins and no net moment, has a gap that is 0.07 eV wider.", "Without a U, the gap in r²SCAN of a compound with moments on an open d shell can be several times too narrow."]}, "run_times": {"this_property": ["Our DFT code, r²SCAN single point with band energies (9 atoms, 378 k-points, bands at 7 k-points, spin-polarised): 9 s on 16 vCPUs (AMD EPYC)."]}}